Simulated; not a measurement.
{"material": "Pm-3m VIr₃(111) on P6/mmm SrPd₅(0001)", "family": "joints between two conductors", "design": {"substrate": "SrPd5", "film": "VIr3", "fit": 1}, "method": "One abrupt interface between two stoichiometric slabs in vacuum, at 0 K, with the film strained to the substrate. Indices are on the axes of each space group's standard setting. Each crystal was relaxed beforehand in r²SCAN+rVV10 in VASP. The learned potential PET-MAD ranked its faces and endings, and with D3 chose the arrangement, and but for magnetic metals and some other magnets set the film's thinning and inner displacements and each slab's far face, which DFT holds as they are. r²SCAN+rVV10 in our DFT code (PAW, 480 eV, dipole correction) relaxed up to 6 Å on each side of the interface, and the same atoms of each slab alone, for up to three pairs of endings. The values are those of the pair with the highest work of separation less the cost of its two cuts, which is the potential's less what the bare slabs gain in DFT.", "check_against_measurements": {"summary": "The works were compared with published values for 30 pairs. The 6 pairs of solid elements, whose values rest on estimated surface energies, were 0.27 J/m² off (root mean square), but the 24 of a metal on a carbide, nitride or boride, mostly measured as liquid drops and then raised by 28% (the median by which the solid metals' calculated surface energies exceed their liquids' measured surface tensions), were 1.3 J/m² too high on average, and their differences hardly beat predicting none (1.15 against 1.26 J/m²). The work functions of 41 faces, nearly all of elements, were 0.31 eV off, and 0.11 eV too low on average. Works between other compounds, and the distance, are unchecked. About a fifth of the library was added after this comparison: most of its magnets, ordered alloys and semimetals, every crystal of over 24 atoms, and those with Pr, Nd or a noble gas.", "properties": {"work of separation": {"bar": "missed, with an error in a change of 1.18 J/m², against a bar of 0.45 and 1.44 for predicting no change", "least_change_taken_as_resolved": "1.45 J/m²"}, "contact potential": {"bar": "missed, with an error in a change of 0.41 eV, against a bar of 0.30 and 0.82 for predicting no change", "least_change_taken_as_resolved": "0.45 eV"}}}, "warnings": ["Nothing tests how far the two crystals would react in time, or whether this interface could be grown. Other faces, endings or oxygen contents can give very different values."], "substrate": {"formula": "SrPd5", "space_group": "P6/mmm", "lattice_lengths_A": [5.387, 5.387, 4.39], "face": "(0001)", "cells_in_the_ending": 1, "outer_planes_before_relaxing": "Pd₃, SrPd₂ at 2.2 Å", "on_the_relaxed_bare_face": "each element's outermost atom lies at a depth of 0.0 Å for Pd and 2.0 Å for Sr", "bare_work_function_eV": 5.1}, "film": {"formula": "VIr3", "space_group": "Pm-3m", "lattice_lengths_A": [3.8, 3.8, 3.8], "face": "(111)", "cells_in_the_ending": 1, "outer_planes_before_relaxing": "VIr₃, VIr₃ at 2.2 Å", "on_the_relaxed_bare_face": "each element's outermost atom lies at a depth of 0.0 Å for Ir and 0.1 Å for V", "note": "The lattice lengths are the unstrained crystal's, and the bare levels the strained film's.", "bare_work_function_eV": 5.48}, "fit": "1 cell of VIr₃(111) on 1 of SrPd₅(0001), with [1-10] along [11-20], in 25.1 Å² and 42 atoms; the film is strained by +0.3% and +0.3% in the plane and +0.0% along its normal", "values": {"work_of_separation_J_per_m2": 4.24, "shortest_distance_across_A": 2.69, "contact_potential_eV": 0.38}, "standard_errors": {}, "definitions": {"work_of_separation_J_per_m2": "The energy to part the interface into two relaxed slabs, with the film still strained.", "shortest_distance_across_A": "The shortest distance between an atom of the substrate and one of the film.", "contact_potential_eV": "The film's work function less the substrate's, on the bare faces that join."}, "search": ["the learned potential PET-MAD, with D3's dispersion, relaxed 32 placings of 2 pairs of endings, and has a work of separation of 4.59 J/m² for this one", "SrPd₅ ends, before relaxing and in one cell of its face, in Pd₃, SrPd₂ at 2.2 Å", "VIr₃ ends, before relaxing and in one cell of its face, in VIr₃, VIr₃ at 2.2 Å"], "other_endings": ["in the same DFT with SrPd₅ ending in SrPd₂, Pd₃ at 2.2 Å, which ranks 0.58 J/m² behind: contact potential +1.57 eV and work of separation 3.65 J/m², with a bare work function of 3.91 eV for SrPd₅ and V–Pd nearest across (its joined cell's furthest atom, of Sr, moved 0.55 Å)"], "bonding": "shortest distance across 2.69 Å (Ir–Pd, the film's atom first); contacts within 1.17 times their covalent radii and 0.7 Å of both atoms' shortest: Ir–Pd 23.9 per nm² at 2.69–2.70 Å, V–Pd 11.9 per nm² at 2.70 Å", "structure": {"cell_A": [[5.387, 0.0, 0.0], [-2.694, 4.666, 0.0], [0.0, 0.0, 38.4]], "symbols": "Sr Pd Pd Pd Pd Pd Sr Pd Pd Pd Pd Pd Sr Pd Pd Pd Pd Pd V Ir Ir Ir V Ir Ir Ir V Ir Ir Ir V Ir Ir Ir V Ir Ir Ir V Ir Ir Ir", "substrate_atoms": 18, "positions_from_the_learned_potential_A": [[-0.0, 0.0, 7.51], [0.0, 3.12, 7.21], [2.69, 1.56, 7.21], [-1.35, 2.33, 9.42], [2.69, 0.0, 9.42], [1.35, 2.33, 9.42], [5.39, 0.0, 11.67], [0.0, 3.11, 11.59], [2.69, 1.56, 11.59], [-1.34, 2.33, 13.78], [2.7, 0.0, 13.78], [1.35, 2.33, 13.78], [-0.0, 0.0, 16.01], [0.0, 3.11, 15.95], [2.69, 1.56, 15.95], [-1.33, 2.34, 18.14], [-0.0, 4.65, 18.14], [1.33, 2.34, 18.15], [2.7, 4.66, 31.13], [4.01, 2.31, 31.19], [1.38, 2.31, 31.19], [2.69, 0.03, 31.19], [2.69, 1.55, 29.15], [1.34, 3.88, 29.06], [-1.35, 3.88, 29.06], [-0.0, 1.56, 29.06], [0.0, 3.11, 26.81], [1.34, 0.77, 26.87], [4.04, 0.77, 26.87], [2.69, 3.11, 26.87], [2.69, 4.66, 24.73], [4.04, 2.33, 24.68], [1.34, 2.33, 24.68], [-0.0, 4.66, 24.68], [2.7, 1.54, 22.37], [1.35, 3.88, 22.49], [-1.35, 3.89, 22.49], [-0.0, 1.55, 22.49], [-0.0, 3.11, 20.36], [1.36, 0.77, 20.32], [4.04, 0.77, 20.32], [2.7, 3.1, 20.32]], "relaxed_positions_A": [[-0.0, 0.0, 7.51], [0.0, 3.12, 7.21], [2.69, 1.56, 7.21], [-1.35, 2.33, 9.42], [2.69, 0.0, 9.42], [1.35, 2.33, 9.42], [5.39, 0.0, 11.67], [0.0, 3.11, 11.59], [2.69, 1.56, 11.59], [-1.35, 2.33, 13.77], [2.69, 0.0, 13.77], [1.35, 2.33, 13.77], [0.0, -0.0, 15.98], [0.01, 3.1, 15.96], [2.69, 1.56, 15.96], [-1.34, 2.34, 18.17], [0.0, 4.65, 18.17], [1.34, 2.34, 18.17], [2.69, 4.66, 31.16], [4.01, 2.31, 31.22], [1.38, 2.31, 31.22], [2.69, 0.03, 31.22], [2.69, 1.55, 29.19], [1.34, 3.89, 29.09], [-1.35, 3.88, 29.1], [-0.0, 1.56, 29.09], [0.0, 3.11, 26.84], [1.34, 0.78, 26.9], [4.04, 0.77, 26.9], [2.69, 3.11, 26.9], [2.69, 4.66, 24.76], [4.04, 2.33, 24.71], [1.34, 2.33, 24.71], [-0.0, 4.66, 24.71], [2.69, 1.56, 22.41], [1.34, 3.88, 22.52], [-1.34, 3.88, 22.51], [-0.0, 1.56, 22.52], [0.01, 3.11, 20.39], [1.36, 0.78, 20.37], [4.02, 0.79, 20.37], [2.69, 3.1, 20.37]], "largest_force_eV_per_A": 0.017}, "run_times": ["structure search with the learned potential PET-MAD and D3 (42 atoms): 105 s on 16 vCPUs (AMD EPYC).", "r²SCAN+rVV10 relaxation of a slab in our DFT code, 5 runs (18 to 42 atoms): 29 to 92 s each on 16 vCPUs (AMD EPYC).", "r²SCAN+rVV10 single point of a slab in our DFT code, 5 runs (18 to 42 atoms): 18 to 138 s each on 16 vCPUs (AMD EPYC)."]}